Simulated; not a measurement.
{"material": "amorphous Si₀.₉Ta₀.₁O₁.₇₆N₀.₂ on InAs", "family": "amorphous insulators on silicon, germanium and other cubic channels", "design": {"channel": "InAs", "host": "Si", "guest": "Ta", "share": 0.1, "nitrogen": 0.1}, "what": "one periodic stack of amorphous Si₀.₉Ta₀.₁O₁.₇₆N₀.₂ and InAs(001), with two interfaces", "formula": "In48Ta6As40N12O113Si52", "method": "A stack is periodic, with two abrupt interfaces on InAs(001), and has no native oxide, interlayer, hydrogen or fixed charge. Both of the channel's faces end in In. The insulator has just enough extra anions to take the electrons of the faces' cut bonds. The insulator was melted and quenched between the faces by the learned potential PET-MAD, with every mass set to 25 u, under restraints that keep the channel whole, its back bonds free of anions, the anions apart and the film unpolarised. Then r²SCAN relaxed it for up to about eight steps at one k-point, with the channel's inner planes held, and lined up the two sides by the potentials at their atoms. The insulator's edges are medians over 6 cells of the glass alone, which PET-MAD quenched and r²SCAN relaxed. They are from PBE0 with 1/ε∞ of exact exchange, in one snapshot of PET-MAD's zero-point and 300 K vibrations. The channel's edges are HSE06's at r²SCAN's lattice, with the valence edge raised as spin–orbit coupling raises r²SCAN's. The code is our DFT code, but for the channel's lattice and spin–orbit shift and the glass's ε∞, which are VASP's.", "check_against_measurements": {"summary": "This method failed its check, against internal photoemission from one group on 12 channels and photoemission from seven groups on silicon. Between channels, a change in the insulator's conduction edge over the channel's valence edge was 0.68 eV off (root mean square), where 0.5 was allowed and predicting no change gives 0.70. A change of insulator was 0.69 eV off for electrons, against 0.64, and 0.87 for holes, against 0.92. Without silica, both were about twice as far off as predicting no change. Against internal photoemission, the conduction edges of insulators other than silica lay 0.5 eV too low on silicon, on average, and 0.5 eV too high on germanium. Barriers for holes were 0.7 eV too high on average, and Al₂O₃'s and HfO₂'s on silicon 0.9 to 2.3 eV too high. Nine of the alloy channels weren't compared, SiGe among them. The channel's gap, which the barrier for electrons subtracts, is unchecked, as are the density, the permittivity and the bonds.", "properties": {}}, "caveats": ["The potential feels no long-range field, and it sets where the ions near the interface end up, and so the interface's dipole. Melting eight pairs again in r²SCAN moved their mean barriers by up to 0.7 eV, and the standard errors leave that out.", "A stack has a gap if r²SCAN gives it over 0.3 eV at its one k-point. The others are averaged in, and the mean is unsound if they are the majority.", "By our own rule, a cell is partly crystallised if its cations' strongest Bragg peak is over half a perfect crystal's. Glassy ones have 0.15 to 0.4 of it, and some lie between.", "The hybrid's gaps of these glasses can miss those of real films by about 2 eV either way. Silica's is 9.9 eV against a measured 8.9 (Afanas'ev and Stesmans, 2000)."], "this_stack": {"electron_barrier_ev": null, "hole_barrier_ev": null, "r2scan_gap_at_one_k_point_ev": 0.174}, "mean_of_all_stacks": {"electron_barrier_ev": null, "hole_barrier_ev": null, "percent_with_a_gap": 30.0}, "partly_crystallised": false, "strongest_bragg_peak_of_the_cations": 0.145, "mean_atom_of_the_channel_faces": {"bonds_to_insulator_anions": 2.125, "bonds_to_insulator_cations": 0.25, "bonds_along_the_face": 0.0, "share_with_under_four_bonds": 0.125}, "largest_force_left_ev_angstrom": 0.078, "quench_ps": 13.8, "structure_from_learned_potential": {"lattice_angstrom": [[12.219, 0.0, 0.0], [0.0, 12.219, 0.0], [0.0, 0.0, 34.522]], "sites_fractional": [["In", 0.0258, 0.0299, 0.4267], ["In", 0.2675, 0.2663, 0.4189], ["In", 0.0312, 0.5243, 0.4449], ["In", 0.2341, 0.751, 0.447], ["In", 0.5454, 0.0348, 0.4342], ["In", 0.7686, 0.2732, 0.4491], ["In", 0.5116, 0.5169, 0.4438], ["In", 0.7434, 0.7367, 0.4418], ["As", 0.1252, 0.3971, 0.3927], ["As", 0.3985, 0.125, 0.3908], ["As", 0.1322, 0.8738, 0.3947], ["As", 0.3739, 0.6354, 0.402], ["As", 0.6363, 0.3854, 0.4011], ["As", 0.8672, 0.1405, 0.3973], ["As", 0.6371, 0.8752, 0.3979], ["As", 0.8802, 0.6217, 0.3999], ["In", 0.0005, 0.2553, 0.3531], ["In", 0.2527, 0.9987, 0.3515], ["In", 1.0, 0.7505, 0.3537], ["In", 0.2623, 0.5161, 0.3523], ["In", 0.5188, 0.2671, 0.3516], ["In", 0.7574, 0.0061, 0.3524], ["In", 0.4985, 0.7507, 0.3548], ["In", 0.755, 0.5034, 0.3533], ["As", 0.125, 0.125, 0.3097], ["As", 0.375, 0.375, 0.3097], ["As", 0.125, 0.625, 0.3097], ["As", 0.375, 0.875, 0.3097], ["As", 0.625, 0.125, 0.3097], ["As", 0.875, 0.375, 0.3097], ["As", 0.625, 0.625, 0.3097], ["As", 0.875, 0.875, 0.3097], ["In", 0.0, 0.0, 0.2655], ["In", 0.25, 0.25, 0.2655], ["In", 0.0, 0.5, 0.2655], ["In", 0.25, 0.75, 0.2655], ["In", 0.5, 0.0, 0.2655], ["In", 0.75, 0.25, 0.2655], ["In", 0.5, 0.5, 0.2655], ["In", 0.75, 0.75, 0.2655], ["As", 0.125, 0.375, 0.2212], ["As", 0.375, 0.125, 0.2212], ["As", 0.125, 0.875, 0.2212], ["As", 0.375, 0.625, 0.2212], ["As", 0.625, 0.375, 0.2212], ["As", 0.875, 0.125, 0.2212], ["As", 0.625, 0.875, 0.2212], ["As", 0.875, 0.625, 0.2212], ["In", 0.0, 0.25, 0.177], ["In", 0.25, 0.0, 0.177], ["In", 0.0, 0.75, 0.177], ["In", 0.25, 0.5, 0.177], ["In", 0.5, 0.25, 0.177], ["In", 0.75, 0.0, 0.177], ["In", 0.5, 0.75, 0.177], ["In", 0.75, 0.5, 0.177], ["As", 0.125, 0.125, 0.1327], ["As", 0.375, 0.375, 0.1327], ["As", 0.125, 0.625, 0.1327], ["As", 0.375, 0.875, 0.1327], ["As", 0.625, 0.125, 0.1327], ["As", 0.875, 0.375, 0.1327], ["As", 0.625, 0.625, 0.1327], ["As", 0.875, 0.875, 0.1327], ["In", 0.9978, 0.0012, 0.0884], ["In", 0.2456, 0.2563, 0.0898], ["In", 0.9887, 0.5089, 0.0893], ["In", 0.2431, 0.7566, 0.0894], ["In", 0.5037, 0.9994, 0.0904], ["In", 0.7442, 0.2553, 0.0883], ["In", 0.4903, 0.5083, 0.0898], ["In", 0.7571, 0.745, 0.0912], ["As", 0.1164, 0.387, 0.0467], ["As", 0.3872, 0.139, 0.0481], ["As", 0.1188, 0.8719, 0.0405], ["As", 0.3664, 0.6363, 0.043], ["As", 0.609, 0.3866, 0.0427], ["As", 0.8721, 0.1297, 0.0453], ["As", 0.6269, 0.8646, 0.0503], ["As", 0.8751, 0.6369, 0.0405], ["In", 0.0206, 0.237, 0.0063], ["In", 0.2706, 0.9966, 0.0118], ["In", 0.9933, 0.759, 0.9898], ["In", 0.2166, 0.533, 0.0035], ["In", 0.4476, 0.3026, 0.0003], ["In", 0.7542, 0.9851, 0.0087], ["In", 0.4995, 0.7601, 0.0027], ["In", 0.7153, 0.5347, 0.0043], ["O", 0.478, 0.5418, 0.6889], ["O", 0.5715, 0.7238, 0.8974], ["O", 0.9505, 0.5555, 0.9281], ["Si", 0.8683, 0.7281, 0.5309], ["Si", 0.6363, 0.6512, 0.5077], ["O", 0.3715, 0.6403, 0.5562], ["O", 0.7071, 0.4505, 0.8396], ["Si", 0.9514, 0.021, 0.602], ["Si", 0.8785, 0.2603, 0.7896], ["O", 0.6129, 0.0471, 0.6433], ["O", 0.0733, 0.0398, 0.6173], ["Si", 0.9997, 0.1365, 0.9202], ["Si", 0.0499, 0.5408, 0.5437], ["Si", 0.1692, 0.4221, 0.6986], ["N", 0.8727, 0.8907, 0.8612], ["O", 0.0412, 0.4525, 0.5061], ["Si", 0.8263, 0.2389, 0.6372], ["O", 0.5908, 0.8327, 0.7755], ["O", 0.9815, 0.1785, 0.877], ["O", 0.7824, 0.5602, 0.7797], ["O", 0.4442, 0.8192, 0.5949], ["O", 0.2921, 0.8669, 0.4848], ["Si", 0.6149, 0.1871, 0.5102], ["Ta", 0.6064, 0.3805, 0.6195], ["Si", 0.0738, 0.6423, 0.8369], ["Si", 0.4589, 0.7986, 0.6879], ["Si", 0.1596, 0.9929, 0.6487], ["O", 0.5654, 0.7257, 0.6754], ["Si", 0.0812, 0.5671, 0.9245], ["O", 0.276, 0.8755, 0.784], ["O", 0.6297, 0.9098, 0.8539], ["Ta", 0.8731, 0.888, 0.921], ["O", 0.6699, 0.2833, 0.8909], ["Ta", 0.485, 0.0247, 0.9522], ["O", 0.7177, 0.8574, 0.9221], ["O", 0.7287, 0.9323, 0.5914], ["O", 0.9606, 0.6321, 0.5325], ["Si", 0.4442, 0.4468, 0.8774], ["O", 0.9808, 0.2333, 0.95], ["O", 0.2762, 0.4991, 0.7011], ["O", 0.3283, 0.4491, 0.8998], ["Si", 0.3524, 0.3577, 0.5959], ["Ta", 0.4303, 0.8369, 0.784], ["Si", 0.5801, 0.0136, 0.8274], ["O", 0.0872, 0.2384, 0.5072], ["Si", 0.8989, 0.1362, 0.844], ["N", 0.2462, 0.8951, 0.6293], ["O", 0.1414, 0.448, 0.9334], ["Si", 0.8938, 0.3952, 0.5749], ["Si", 0.7071, 0.5687, 0.8175], ["Si", 0.6849, 0.4145, 0.5314], ["O", 0.5117, 0.9241, 0.9137], ["Si", 0.066, 0.8193, 0.701], ["O", 0.484, 0.2108, 0.5059], ["O", 0.7334, 0.8613, 0.7127], ["N", 0.6946, 0.2461, 0.6196], ["N", 0.891, 0.3542, 0.6218], ["O", 0.6373, 0.1196, 0.5503], ["O", 0.784, 0.4372, 0.716], ["O", 0.3658, 0.3402, 0.5491], ["O", 0.6484, 0.5139, 0.6468], ["Si", 0.2656, 0.5903, 0.5784], ["O", 0.4237, 0.7896, 0.7327], ["Si", 0.9509, 0.0065, 0.7922], ["O", 0.9247, 0.3346, 0.4637], ["Si", 0.2421, 0.9377, 0.5196], ["O", 0.2272, 0.6763, 0.6106], ["Si", 0.2397, 0.7614, 0.6456], ["O", 0.1229, 0.0837, 0.922], ["O", 0.9506, 0.3716, 0.7857], ["Si", 0.759, 0.346, 0.8633], ["O", 0.5918, 0.6348, 0.9683], ["Si", 0.8085, 0.8348, 0.6068], ["Si", 0.2602, 0.3884, 0.9327], ["O", 0.1228, 0.6341, 0.9641], ["O", 0.4136, 0.7033, 0.8098], ["O", 0.1432, 0.7427, 0.8185], ["O", 0.1062, 0.7935, 0.7445], ["O", 0.5716, 0.6987, 0.5452], ["O", 0.6268, 0.2927, 0.702], ["O", 0.4179, 0.0292, 0.6182], ["Si", 0.2013, 0.2311, 0.6469], ["Si", 0.6111, 0.8507, 0.8947], ["Si", 0.989, 0.3251, 0.5042], ["N", 0.6948, 0.2999, 0.5045], ["Ta", 0.7296, 0.9016, 0.7655], ["O", 0.0848, 0.2722, 0.6281], ["Si", 0.3993, 0.475, 0.7176], ["O", 0.4642, 0.1542, 0.6825], ["Si", 0.0014, 0.9447, 0.5214], ["O", 0.6146, 0.04, 0.9776], ["Si", 0.4556, 0.578, 0.8007], ["O", 0.6471, 0.1135, 0.4715], ["Si", 0.028, 0.3931, 0.6277], ["Ta", 0.696, 0.0867, 0.6005], ["O", 0.9791, 0.7836, 0.9292], ["N", 0.462, 0.3595, 0.6247], ["O", 0.2857, 0.2578, 0.4826], ["O", 0.4207, 0.9104, 0.9865], ["O", 0.8311, 0.2436, 0.684], ["O", 0.8186, 0.8002, 0.7917], ["O", 0.5063, 0.1658, 0.9246], ["O", 0.2297, 0.0674, 0.5092], ["O", 0.0035, 0.0183, 0.4837], ["Si", 0.2156, 0.144, 0.9475], ["O", 0.4092, 0.5307, 0.7607], ["O", 0.8464, 0.4031, 0.8921], ["Si", 0.5543, 0.2206, 0.8846], ["O", 0.5184, 0.1755, 0.7576], ["N", 0.8147, 0.2486, 0.8345], ["Si", 0.3959, 0.3108, 0.5054], ["O", 0.7368, 0.583, 0.9162], ["O", 0.9498, 0.6858, 0.8409], ["O", 0.7737, 0.7722, 0.6458], ["O", 0.5671, 0.1222, 0.8538], ["O", 0.1141, 0.6082, 0.881], ["O", 0.249, 0.2583, 0.927], ["O", 0.5327, 0.5146, 0.9038], ["O", 0.5786, 0.6697, 0.4648], ["Si", 0.8253, 0.5493, 0.7357], ["O", 0.9237, 0.8961, 0.6155], ["O", 0.2825, 0.4722, 0.5984], ["O", 0.0668, 0.9417, 0.7948], ["O", 0.3232, 0.9453, 0.556], ["O", 0.9181, 0.3006, 0.5425], ["O", 0.6412, 0.5164, 0.5054], ["O", 0.8008, 0.4396, 0.9668], ["Si", 0.8454, 0.764, 0.8357], ["N", 0.8537, 0.1122, 0.6167], ["O", 0.0768, 0.5382, 0.8071], ["O", 0.119, 0.6481, 0.4655], ["O", 0.7923, 0.4604, 0.5554], ["O", 0.4623, 0.9677, 0.8131], ["O", 0.7453, 0.6755, 0.8437], ["O", 0.5019, 0.6215, 0.6139], ["O", 0.5861, 0.5879, 0.8013], ["O", 0.2192, 0.106, 0.6605], ["N", 0.0145, 0.4664, 0.5835], ["Si", 0.7532, 0.3076, 0.715], ["O", 0.9571, 0.5511, 0.7417], ["O", 0.9121, 0.0358, 0.9249], ["O", 0.8616, 0.8842, 0.9797], ["O", 0.595, 0.4012, 0.565], ["O", 0.419, 0.5023, 0.8365], ["O", 0.1216, 0.8964, 0.5329], ["O", 0.0786, 0.4585, 0.6649], ["O", 0.9529, 0.0229, 0.5552], ["O", 0.9372, 0.7981, 0.6964], ["O", 0.1355, 0.7394, 0.6729], ["Si", 0.3584, 0.9226, 0.5997], ["O", 0.7873, 0.256, 0.7561], ["N", 0.8838, 0.9908, 0.8382], ["O", 0.2821, 0.2548, 0.6111], ["O", 0.1189, 0.4195, 0.7419], ["O", 0.2124, 0.302, 0.6861], ["O", 0.0984, 0.9424, 0.6866], ["Si", 0.809, 0.7704, 0.6908], ["O", 0.6707, 0.0253, 0.7932], ["O", 0.1723, 0.5853, 0.5454], ["O", 0.321, 0.4085, 0.975], ["Si", 0.1488, 0.8398, 0.7858], ["O", 0.426, 0.4104, 0.4778], ["Si", 0.1816, 0.1688, 0.487], ["O", 0.1542, 0.1459, 0.4416], ["Si", 0.027, 0.4709, 0.7701], ["Si", 0.6082, 0.6136, 0.9209], ["Si", 0.8337, 0.4923, 0.9261], ["O", 0.822, 0.7409, 0.5745], ["Si", 0.4745, 0.6988, 0.5776], ["O", 0.9237, 0.8393, 0.5153], ["Si", 0.5515, 0.6021, 0.6571], ["O", 0.3559, 0.7418, 0.6664], ["O", 0.3225, 0.0656, 0.9522], ["Si", 0.5077, 0.2375, 0.7187], ["N", 0.7615, 0.7051, 0.5009], ["O", 0.4737, 0.3191, 0.8714], ["Si", 0.4871, 0.0446, 0.6586], ["O", 0.8715, 0.9781, 0.7565], ["N", 0.9563, 0.1448, 0.7981], ["O", 0.1716, 0.1511, 0.992], ["O", 0.4738, 0.9286, 0.6812], ["O", 0.7867, 0.6505, 0.7091], ["O", 0.4274, 0.3469, 0.7185]]}, "structure_after_r2scan": {"lattice_angstrom": [[12.219, 0.0, 0.0], [0.0, 12.219, 0.0], [0.0, 0.0, 34.522]], "sites_fractional": [["In", 0.0233, 0.0293, 0.4261], ["In", 0.2773, 0.2778, 0.4271], ["In", 0.0268, 0.5113, 0.446], ["In", 0.2317, 0.7384, 0.4462], ["In", 0.5375, 0.0247, 0.4362], ["In", 0.755, 0.2594, 0.4529], ["In", 0.5054, 0.5022, 0.4447], ["In", 0.7401, 0.7234, 0.4436], ["As", 0.1261, 0.3884, 0.3942], ["As", 0.3925, 0.1261, 0.3946], ["As", 0.1323, 0.8711, 0.3955], ["As", 0.3738, 0.6269, 0.402], ["As", 0.6358, 0.3784, 0.4024], ["As", 0.8616, 0.137, 0.3976], ["As", 0.6358, 0.868, 0.3997], ["As", 0.8808, 0.6171, 0.4006], ["In", 0.9979, 0.251, 0.354], ["In", 0.2526, 0.9996, 0.3529], ["In", 0.9993, 0.7493, 0.3543], ["In", 0.2577, 0.511, 0.3529], ["In", 0.5146, 0.2618, 0.3531], ["In", 0.754, 0.0018, 0.3532], ["In", 0.4972, 0.7477, 0.3555], ["In", 0.7528, 0.5006, 0.3543], ["As", 0.125, 0.125, 0.3097], ["As", 0.375, 0.375, 0.3097], ["As", 0.125, 0.625, 0.3097], ["As", 0.375, 0.875, 0.3097], ["As", 0.625, 0.125, 0.3097], ["As", 0.875, 0.375, 0.3097], ["As", 0.625, 0.625, 0.3097], ["As", 0.875, 0.875, 0.3097], ["In", 0.0, 0.0, 0.2655], ["In", 0.25, 0.25, 0.2655], ["In", 0.0, 0.5, 0.2655], ["In", 0.25, 0.75, 0.2655], ["In", 0.5, 0.0, 0.2655], ["In", 0.75, 0.25, 0.2655], ["In", 0.5, 0.5, 0.2655], ["In", 0.75, 0.75, 0.2655], ["As", 0.125, 0.375, 0.2212], ["As", 0.375, 0.125, 0.2212], ["As", 0.125, 0.875, 0.2212], ["As", 0.375, 0.625, 0.2212], ["As", 0.625, 0.375, 0.2212], ["As", 0.875, 0.125, 0.2212], ["As", 0.625, 0.875, 0.2212], ["As", 0.875, 0.625, 0.2212], ["In", 0.0, 0.25, 0.177], ["In", 0.25, 0.0, 0.177], ["In", 0.0, 0.75, 0.177], ["In", 0.25, 0.5, 0.177], ["In", 0.5, 0.25, 0.177], ["In", 0.75, 0.0, 0.177], ["In", 0.5, 0.75, 0.177], ["In", 0.75, 0.5, 0.177], ["As", 0.125, 0.125, 0.1327], ["As", 0.375, 0.375, 0.1327], ["As", 0.125, 0.625, 0.1327], ["As", 0.375, 0.875, 0.1327], ["As", 0.625, 0.125, 0.1327], ["As", 0.875, 0.375, 0.1327], ["As", 0.625, 0.625, 0.1327], ["As", 0.875, 0.875, 0.1327], ["In", 0.9988, 0.9985, 0.087], ["In", 0.2545, 0.2478, 0.0868], ["In", 0.9912, 0.5048, 0.0881], ["In", 0.2445, 0.7538, 0.0882], ["In", 0.4979, 0.0036, 0.0889], ["In", 0.7427, 0.2581, 0.0876], ["In", 0.4964, 0.5004, 0.0885], ["In", 0.7577, 0.7441, 0.0899], ["As", 0.114, 0.3767, 0.046], ["As", 0.4012, 0.1449, 0.044], ["As", 0.1167, 0.8657, 0.0396], ["As", 0.3605, 0.6229, 0.0432], ["As", 0.6004, 0.3655, 0.0436], ["As", 0.8642, 0.1215, 0.0449], ["As", 0.6193, 0.8586, 0.0507], ["As", 0.8723, 0.6293, 0.0399], ["In", 0.0124, 0.2283, 0.0049], ["In", 0.2739, 0.9946, 0.0161], ["In", 0.9883, 0.748, 0.9883], ["In", 0.2087, 0.5233, 0.0014], ["In", 0.4683, 0.3078, 0.9747], ["In", 0.7468, 0.9742, 0.0069], ["In", 0.4948, 0.745, 0.0033], ["In", 0.7129, 0.5125, 0.0069], ["O", 0.4579, 0.5273, 0.6851], ["O", 0.5618, 0.6946, 0.8958], ["O", 0.9317, 0.5432, 0.923], ["Si", 0.8699, 0.7033, 0.5294], ["Si", 0.6312, 0.6328, 0.5091], ["O", 0.3715, 0.6229, 0.5552], ["O", 0.7015, 0.4242, 0.8403], ["Si", 0.9451, 0.9962, 0.6003], ["Si", 0.8666, 0.2346, 0.7886], ["O", 0.608, 0.0175, 0.6434], ["O", 0.0684, 0.0209, 0.6131], ["Si", 0.9896, 0.1142, 0.9199], ["Si", 0.0501, 0.5163, 0.5434], ["Si", 0.1608, 0.3982, 0.6984], ["N", 0.8624, 0.8655, 0.8601], ["O", 0.0364, 0.4275, 0.506], ["Si", 0.822, 0.2137, 0.6359], ["O", 0.5769, 0.8096, 0.7708], ["O", 0.9805, 0.1487, 0.8753], ["O", 0.7734, 0.5318, 0.7796], ["O", 0.4366, 0.8056, 0.593], ["O", 0.2956, 0.8457, 0.4853], ["Si", 0.6069, 0.1719, 0.5125], ["Ta", 0.6044, 0.3531, 0.6305], ["Si", 0.0674, 0.6188, 0.8335], ["Si", 0.4445, 0.7792, 0.6865], ["Si", 0.1525, 0.9759, 0.6456], ["O", 0.5543, 0.709, 0.6761], ["Si", 0.0634, 0.5498, 0.9211], ["O", 0.2656, 0.8582, 0.7833], ["O", 0.6154, 0.8838, 0.8535], ["Ta", 0.8605, 0.8697, 0.9193], ["O", 0.6589, 0.2537, 0.8897], ["Ta", 0.4747, 0.0014, 0.9507], ["O", 0.707, 0.8296, 0.9214], ["O", 0.7282, 0.9071, 0.5914], ["O", 0.9673, 0.6123, 0.5307], ["Si", 0.4275, 0.4209, 0.8756], ["O", 0.9689, 0.2124, 0.949], ["O", 0.2639, 0.4785, 0.7041], ["O", 0.3062, 0.4177, 0.8936], ["Si", 0.3545, 0.3448, 0.5966], ["Ta", 0.4179, 0.814, 0.7819], ["Si", 0.571, 0.9865, 0.8252], ["O", 0.073, 0.21, 0.51], ["Si", 0.8938, 0.1101, 0.8429], ["N", 0.2398, 0.8787, 0.6269], ["O", 0.1143, 0.4265, 0.9267], ["Si", 0.886, 0.3803, 0.5746], ["Si", 0.7024, 0.5422, 0.8184], ["Si", 0.6763, 0.4019, 0.537], ["O", 0.5, 0.8913, 0.9151], ["Si", 0.0591, 0.8014, 0.6977], ["O", 0.4744, 0.1906, 0.507], ["O", 0.7258, 0.8392, 0.7094], ["N", 0.6898, 0.2157, 0.6196], ["N", 0.8815, 0.3346, 0.6212], ["O", 0.6282, 0.0952, 0.5501], ["O", 0.7832, 0.4155, 0.7145], ["O", 0.3807, 0.3408, 0.5496], ["O", 0.6411, 0.4977, 0.6514], ["Si", 0.2655, 0.5719, 0.577], ["O", 0.4029, 0.7678, 0.7304], ["Si", 0.9398, 0.9796, 0.7909], ["O", 0.9154, 0.3089, 0.465], ["Si", 0.2373, 0.919, 0.5177], ["O", 0.2165, 0.6627, 0.6055], ["Si", 0.2308, 0.7444, 0.6417], ["O", 0.1104, 0.059, 0.9262], ["O", 0.9395, 0.3457, 0.7853], ["Si", 0.7508, 0.3183, 0.8639], ["O", 0.577, 0.6139, 0.9686], ["Si", 0.8087, 0.8101, 0.6065], ["Si", 0.2351, 0.3725, 0.9289], ["O", 0.1073, 0.6135, 0.9612], ["O", 0.4048, 0.6808, 0.8081], ["O", 0.1404, 0.7138, 0.8137], ["O", 0.1033, 0.7757, 0.7406], ["O", 0.5687, 0.6949, 0.5442], ["O", 0.624, 0.2836, 0.6945], ["O", 0.4132, 0.014, 0.6165], ["Si", 0.1965, 0.2144, 0.6436], ["Si", 0.5993, 0.8223, 0.8943], ["Si", 0.9797, 0.3017, 0.5054], ["N", 0.6801, 0.2888, 0.5087], ["Ta", 0.7185, 0.8759, 0.7627], ["O", 0.077, 0.2526, 0.6268], ["Si", 0.3912, 0.4571, 0.7164], ["O", 0.461, 0.1361, 0.6803], ["Si", 0.9936, 0.9207, 0.5183], ["O", 0.6059, 0.0215, 0.9746], ["Si", 0.4516, 0.5568, 0.8002], ["O", 0.6433, 0.1075, 0.4719], ["Si", 0.0191, 0.3728, 0.6274], ["Ta", 0.6895, 0.0613, 0.6003], ["O", 0.9691, 0.7687, 0.9284], ["N", 0.4594, 0.3372, 0.6272], ["O", 0.2715, 0.2454, 0.4902], ["O", 0.4128, 0.8939, 0.9883], ["O", 0.8281, 0.2201, 0.683], ["O", 0.7984, 0.7729, 0.791], ["O", 0.4928, 0.1307, 0.9182], ["O", 0.2232, 0.0443, 0.5031], ["O", 0.9926, 0.9994, 0.4818], ["Si", 0.2038, 0.126, 0.9496], ["O", 0.4125, 0.5098, 0.7591], ["O", 0.8341, 0.3712, 0.8952], ["Si", 0.5432, 0.1937, 0.8806], ["O", 0.5339, 0.166, 0.7535], ["N", 0.8091, 0.2235, 0.8345], ["Si", 0.39, 0.2931, 0.5068], ["O", 0.7156, 0.545, 0.9177], ["O", 0.9452, 0.6668, 0.8343], ["O", 0.7709, 0.7419, 0.6442], ["O", 0.5592, 0.0994, 0.8487], ["O", 0.1023, 0.5944, 0.8786], ["O", 0.2289, 0.2403, 0.928], ["O", 0.5089, 0.4892, 0.9052], ["O", 0.5775, 0.651, 0.4654], ["Si", 0.8206, 0.5269, 0.7361], ["O", 0.9219, 0.8731, 0.6168], ["O", 0.2882, 0.4606, 0.6009], ["O", 0.0538, 0.9117, 0.7944], ["O", 0.3146, 0.9362, 0.5547], ["O", 0.9074, 0.2816, 0.5436], ["O", 0.6161, 0.4992, 0.5119], ["O", 0.8084, 0.4234, 0.9703], ["Si", 0.8367, 0.7395, 0.8342], ["N", 0.8497, 0.0882, 0.6154], ["O", 0.0708, 0.508, 0.8069], ["O", 0.1237, 0.6293, 0.4649], ["O", 0.7945, 0.4521, 0.5518], ["O", 0.4526, 0.9442, 0.8107], ["O", 0.7447, 0.6456, 0.8456], ["O", 0.5067, 0.6097, 0.6121], ["O", 0.5813, 0.5691, 0.8039], ["O", 0.2138, 0.0889, 0.6566], ["N", 0.0087, 0.4477, 0.5836], ["Si", 0.7499, 0.2871, 0.713], ["O", 0.9519, 0.5279, 0.7426], ["O", 0.8952, 0.0187, 0.9233], ["O", 0.8529, 0.8693, 0.9792], ["O", 0.611, 0.3877, 0.5765], ["O", 0.4111, 0.4794, 0.8347], ["O", 0.116, 0.8762, 0.5292], ["O", 0.0695, 0.436, 0.6651], ["O", 0.9406, 0.9899, 0.5535], ["O", 0.9307, 0.7773, 0.695], ["O", 0.126, 0.7217, 0.6686], ["Si", 0.3516, 0.9087, 0.5979], ["O", 0.7749, 0.2348, 0.7548], ["N", 0.8738, 0.9665, 0.8368], ["O", 0.2748, 0.2433, 0.6072], ["O", 0.1067, 0.3861, 0.741], ["O", 0.2108, 0.2837, 0.683], ["O", 0.0899, 0.9252, 0.6832], ["Si", 0.8033, 0.7467, 0.6896], ["O", 0.663, 0.9972, 0.7916], ["O", 0.1762, 0.55, 0.5435], ["O", 0.2948, 0.4099, 0.9689], ["Si", 0.1406, 0.8161, 0.7832], ["O", 0.4101, 0.3778, 0.4707], ["Si", 0.1715, 0.1531, 0.4875], ["O", 0.1479, 0.1483, 0.4413], ["Si", 0.019, 0.4423, 0.7699], ["Si", 0.5901, 0.5857, 0.9216], ["Si", 0.823, 0.4674, 0.9268], ["O", 0.8285, 0.7201, 0.5732], ["Si", 0.4722, 0.6863, 0.5766], ["O", 0.9199, 0.8129, 0.5099], ["Si", 0.543, 0.5865, 0.6567], ["O", 0.3468, 0.7213, 0.6622], ["O", 0.3134, 0.0509, 0.9543], ["Si", 0.5057, 0.2221, 0.715], ["N", 0.7612, 0.6727, 0.5011], ["O", 0.4641, 0.2951, 0.8693], ["Si", 0.4812, 0.0238, 0.6574], ["O", 0.8629, 0.9475, 0.7551], ["N", 0.9445, 0.1185, 0.7958], ["O", 0.1623, 0.1386, 0.9944], ["O", 0.4576, 0.9099, 0.6802], ["O", 0.7822, 0.6296, 0.7102], ["O", 0.4243, 0.33, 0.7155]]}, "definitions": "The barrier for holes is the channel's valence edge less the insulator's, and that for electrons is the insulator's conduction edge less the channel's. By our own rule, the glass's valence edge passes over one filled level for every 20 anions, which in oxides usually puts it 0.2 to 0.7 eV under the highest, and with nitrogen can put it further. Its conduction edge passes over up to as many empty levels that are spread over fewer than ten atoms.", "notes_on_the_results": {"why_null": "Most of this design's stacks have no gap, so charge can cross their interfaces and pin the line-up. The mean barriers are left null, as are those of each stack with no gap."}, "run_times": ["r²SCAN and HSE06 on the channel's crystal in our DFT code (8 atoms): 52 s on 16 vCPUs (AMD EPYC).", "melt, quench and vibrations of the glass with PET-MAD, 6 runs (115 atoms): 2,370 to 4,252 s each on 4 vCPUs (AMD EPYC).", "r²SCAN relaxation of the glass in our DFT code, 6 runs (115 atoms): 132 to 365 s each on 16 vCPUs (AMD EPYC, Intel Xeon).", "levels of the glass in our DFT code, once with HSE06 and twice with dielectric-dependent PBE0, 6 runs (115 atoms): 312 to 806 s each on 16 vCPUs (AMD EPYC, Intel Xeon).", "melt and quench of the insulator on the channel with PET-MAD, 10 runs (271 atoms): 1,083 to 1,576 s each on 16 vCPUs (AMD EPYC).", "r²SCAN relaxation of the stack in our DFT code, 10 runs (271 atoms): 432 to 842 s each on 16 vCPUs (AMD EPYC, Intel Xeon)."]}